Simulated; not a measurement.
{"formula": "ErMn2Si2", "space_group": "I4/mmm", "property": "Bader charges", "method": {"name": "r²SCAN, with Bader's analysis of the density", "program": "our DFT code", "known_error": "In our tests on ten compounds of lanthanides with 4f in the core, our DFT code's charge on the lanthanide was 0.03 to 0.08 e higher than VASP's, and no other element's differed by more."}, "notes": ["A Bader charge is not an oxidation state: in a salt it's usually smaller, and in an alloy it also counts how the atoms share the space.", "Our own script averages the atoms' charges, and gives any maximum of the density on a bond between two like atoms of a non-metal or metalloid to those atoms.", "Electrons between the atoms, as in an electride, count as an atom's unless the density has a maximum there.", "The remaining notes are on the crystal's structure and ground state.", "Er is calculated as trivalent, with its 4f electrons held in the core, so their moment and levels are left out. Its PAW file is pslibrary's, regenerated with an added f projector that was set by agreement with VASP.", "r²SCAN can give a metal moments that are too large, or that the real one lacks, and can choose the wrong order."], "values": {"mean_charges_e": {"Er": 1.6, "Mn": 0.13, "Si": -0.93}, "mean_basin_volumes_Å3": {"Er": 15.0, "Mn": 13.0, "Si": 18.2}}, "structure": {"cell": {"a": 3.855, "c": 10.426}, "sites": [["Er", "2a", 0, 0, 0], ["Mn", "4d", 0, 0.5, 0.25], ["Si", "4e", 0, 0, 0.3832]], "relaxed_in": "r²SCAN", "starting_structure": "a calculated one from the Materials Project"}, "ground_state": {"method": "r²SCAN", "program": "our DFT code", "energy_above_hull_meV_per_atom": 0, "magnetic_order_without_4f_moments": "antiferromagnetic"}, "run_times": {"this_property": ["Our DFT code, r²SCAN single point with Bader charges (10 atoms, 588 k-points, spin-polarised): 16 s on 16 vCPUs (AMD EPYC)."]}}